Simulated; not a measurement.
{"series": "Rh(CH2CHCH2)* → Rh(CH2CHCH)* + H*, on the clean faces of conductors", "what_changes": "the face", "about": "These values are gathered from the members' own records, and the series may have further members that aren't given here. A pair of members is compared in the methods that have both. The methods disagree on it if two put it in opposite orders, each by more than any stated margin, and it's otherwise too close to tell if one is within that margin. Signs are counted likewise. A percentage is null where the mean size is within the margin. Agreement between methods doesn't show that they're right.", "quantities": [{"quantity": "the reaction's energy, in eV", "methods_and_checks": ["Plane-wave PAW DFT. rev-vdW-DF2 made the structures and vibrations, from starts that learned potentials proposed, and r²SCAN+rVV10, optB88-vdW and RPBE are single points on those structures. optB88-vdW is close kin to rev-vdW-DF2, so their agreement shows little, and RPBE has no dispersion, so it binds large fragments too weakly. A star marks what is adsorbed. Each fragment is alone in its cell on a clean face, where a film that grows is crowded and rough. Energies are electronic, with no zero-point energy unless they say so. Against 9 binding energies of H, O and small molecules on Ru, Rh and Ir, derived from measurements, the mean absolute error was 0.33 eV (29% of the mean size) in rev-vdW-DF2, 0.49 (43%) in r²SCAN+rVV10, 0.33 (29%) in optB88-vdW and 0.29 (25%) in RPBE. In rev-vdW-DF2, all of them were too strong. RPBE's error is mostly that of NH₃ and two alkanes, which it binds too weakly or not at all. In rev-vdW-DF2, 7 differences between them of over 0.2 eV (0.61 on average) were 25% off, and 100% had the right sign. So rev-vdW-DF2 missed our pass mark (0.2 eV and 25%, with differences under 50% off and 85% right in sign). Trends between faces are barely tested. No measured case had a halogen, a precursor or a large ligand, or was on Mo or a compound. In all 26 whole reactions that were checked against tabulated enthalpies (of metal halides, carbonyls and RuO₄), all four methods put the way from the gaseous precursor to the film too far uphill, by a mean 1.6 to 1.9 eV a molecule (47% to 57% of the mean size). Their spread doesn't show this error, and how it's shared among the steps is unknown."], "members": [{"member": "MnP-type RhSi(011)", "rev-vdW-DF2": 0.61, "r²SCAN+rVV10": 0.6, "optB88-vdW": 0.6, "RPBE": 0.83}, {"member": "Rh(100)", "rev-vdW-DF2": -0.11, "r²SCAN+rVV10": -0.18, "optB88-vdW": -0.05, "RPBE": -0.07}, {"member": "Rh(111)", "rev-vdW-DF2": -0.21, "r²SCAN+rVV10": -0.37, "optB88-vdW": -0.09, "RPBE": 0.32}, {"member": "Rh(211)", "rev-vdW-DF2": -0.03, "r²SCAN+rVV10": -0.09, "optB88-vdW": 0.0, "RPBE": 0.04}, {"member": "RhAl(110)", "rev-vdW-DF2": 0.13, "r²SCAN+rVV10": 0.11, "optB88-vdW": 0.28, "RPBE": 0.54}], "agreement": {"margin": 0.05, "all methods but RPBE": {"on_each_member's_sign": {"agree": 3, "disagree": 0, "too_close_to_tell": 2}, "on_each_pair's_order": {"agree": 8, "disagree": 0, "too_close_to_tell": 2}}, "all methods": {"on_each_member's_sign": {"agree": 2, "disagree": 1, "too_close_to_tell": 2}, "on_each_pair's_order": {"agree": 7, "disagree": 2, "too_close_to_tell": 1}}, "r²SCAN+rVV10 against rev-vdW-DF2": {"on_each_member's_sign": {"agree": 4, "disagree": 0, "too_close_to_tell": 1}, "on_each_pair's_order": {"agree": 10, "disagree": 0}, "mean_difference": -0.064, "mean_absolute_difference_as_percent_of_the_mean_size": 29.4, "mean_absolute_difference_in_changes_between_members_as_percent_of_their_mean_size": 18.6}, "optB88-vdW against rev-vdW-DF2": {"on_each_member's_sign": {"agree": 3, "disagree": 0, "too_close_to_tell": 2}, "on_each_pair's_order": {"agree": 8, "disagree": 0, "too_close_to_tell": 2}, "mean_difference": 0.07, "mean_absolute_difference_as_percent_of_the_mean_size": 33.9, "mean_absolute_difference_in_changes_between_members_as_percent_of_their_mean_size": 21.8}, "RPBE against rev-vdW-DF2": {"on_each_member's_sign": {"agree": 3, "disagree": 1, "too_close_to_tell": 1}, "on_each_pair's_order": {"agree": 8, "disagree": 2}, "mean_difference": 0.254, "mean_absolute_difference_as_percent_of_the_mean_size": 116.5, "mean_absolute_difference_in_changes_between_members_as_percent_of_their_mean_size": 70.2}}}, {"quantity": "the barrier, as the rise from the reactants to the highest of them, the top and the products, in eV", "methods_and_checks": ["Plane-wave PAW DFT. rev-vdW-DF2 made the structures and vibrations, from starts that learned potentials proposed, and r²SCAN+rVV10, optB88-vdW and RPBE are single points on those structures. optB88-vdW is close kin to rev-vdW-DF2, so their agreement shows little, and RPBE has no dispersion, so it binds large fragments too weakly. A star marks what is adsorbed. Each fragment is alone in its cell on a clean face, where a film that grows is crowded and rough. Energies are electronic, with no zero-point energy unless they say so. Against 15 barriers of small molecules on Ru, Rh, Ir and NiAl, derived from measurements (three are those of functionals that match molecular beams, one of them RPBE), the mean absolute error was 0.41 eV (46% of the mean size) in rev-vdW-DF2, 0.50 (55%) in r²SCAN+rVV10, 0.35 (39%) in optB88-vdW and 0.16 (18%) in RPBE. On average rev-vdW-DF2 put the 7 from the gas 0.56 eV (77%) too low, the 5 splittings on the surface 0.29 eV (31%) too low and the 3 recombinations 0.28 eV (22%) too high. In rev-vdW-DF2, 29 differences between them of over 0.2 eV (0.87 on average) were 58% off, and 86% had the right sign. So rev-vdW-DF2 missed our pass mark (0.2 eV and 25%, with differences under 50% off and 85% right in sign). RPBE met it. Trends between faces are barely tested. No measured case had a halogen, a precursor or a large ligand, or was on Mo or a silicide. In all 26 whole reactions that were checked against tabulated enthalpies (of metal halides, carbonyls and RuO₄), all four methods put the way from the gaseous precursor to the film too far uphill, by a mean 1.6 to 1.9 eV a molecule (47% to 57% of the mean size). Their spread doesn't show this error, and how it's shared among the steps is unknown."], "members": [{"member": "MnP-type RhSi(011)", "rev-vdW-DF2": 1.2, "r²SCAN+rVV10": 1.26, "optB88-vdW": 1.22, "RPBE": 1.39}, {"member": "Rh(100)", "rev-vdW-DF2": 0.35, "r²SCAN+rVV10": 0.33, "optB88-vdW": 0.42, "RPBE": 0.38}, {"member": "Rh(111)", "rev-vdW-DF2": 0.58, "r²SCAN+rVV10": 0.49, "optB88-vdW": 0.71, "RPBE": 1.08}, {"member": "Rh(211)", "rev-vdW-DF2": 0.43, "r²SCAN+rVV10": 0.47, "optB88-vdW": 0.46, "RPBE": 0.44}, {"member": "RhAl(110)", "rev-vdW-DF2": 0.71, "r²SCAN+rVV10": 0.67, "optB88-vdW": 0.87, "RPBE": 1.02}], "agreement": {"margin": 0.05, "all methods but RPBE": {"on_each_member's_sign": {"agree": 5, "disagree": 0}, "on_each_pair's_order": {"agree": 8, "disagree": 0, "too_close_to_tell": 2}}, "all methods": {"on_each_member's_sign": {"agree": 5, "disagree": 0}, "on_each_pair's_order": {"agree": 7, "disagree": 1, "too_close_to_tell": 2}}, "r²SCAN+rVV10 against rev-vdW-DF2": {"on_each_member's_sign": {"agree": 5, "disagree": 0}, "on_each_pair's_order": {"agree": 9, "disagree": 0, "too_close_to_tell": 1}, "mean_difference": -0.01, "mean_absolute_difference_as_percent_of_the_mean_size": 7.6, "mean_absolute_difference_in_changes_between_members_as_percent_of_their_mean_size": 19.2}, "optB88-vdW against rev-vdW-DF2": {"on_each_member's_sign": {"agree": 5, "disagree": 0}, "on_each_pair's_order": {"agree": 9, "disagree": 0, "too_close_to_tell": 1}, "mean_difference": 0.082, "mean_absolute_difference_as_percent_of_the_mean_size": 12.5, "mean_absolute_difference_in_changes_between_members_as_percent_of_their_mean_size": 19.2}, "RPBE against rev-vdW-DF2": {"on_each_member's_sign": {"agree": 5, "disagree": 0}, "on_each_pair's_order": {"agree": 9, "disagree": 1}, "mean_difference": 0.208, "mean_absolute_difference_as_percent_of_the_mean_size": 31.8, "mean_absolute_difference_in_changes_between_members_as_percent_of_their_mean_size": 63.6}}}]}